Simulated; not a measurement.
{"formula": "LiSrP", "space_group": "P6_3/mmc", "property": "shifts of the vibrations at Γ with pressure", "method": {"name": "harmonic modes at Γ, from force constants by perturbation theory in r²SCAN, in cells with 2% less and more volume, with the shape and atoms relaxed", "program": "The DFT code, with our own scripts for the modes and their slopes", "known_error": "In our tests on 14 insulators without moments, half of 62 measured slopes, all under 10 cm⁻¹ per GPa, were met within 0.4, and nine in ten within 1.1."}, "notes": ["A Grüneisen parameter is −d ln ν/d ln V, and a slope is that times the frequency over the bulk modulus, both at zero pressure and 0 K.", "In our tests, two codes' Grüneisen parameters differed by up to 0.15 for lines above 170 cm⁻¹, and mostly by up to 0.4 for those from 90 to 150, and none under 90 was compared. For a line near 90 cm⁻¹ that pressure softens fast, they were −5.9 and −4.4.", "Polar modes are taken at their transverse frequencies.", "The remaining notes are on the crystal's structure and ground state.", "The gap in r²SCAN is typically 20 to 30% too narrow, by our tests."], "structure": {"cell": {"a": 4.373, "c": 8.047}, "sites": [["Li", "2c", "1/3", "2/3", 0.25], ["Sr", "2a", 0, 0, 0], ["P", "2d", "1/3", "2/3", 0.75]], "relaxed_in": "r²SCAN", "starting_structure": "a calculated one from the Materials Project"}, "values": {"highest_mode_slope_cm-1_per_GPa": 11.5, "highest_mode_gruneisen_parameter": 1.33, "least_gruneisen_parameter_of_modes_from_50_cm-1": -0.08, "modes": [{"frequency_cm-1": 93, "symmetry": "E2u", "allowed_in": "neither Raman nor infrared", "gruneisen_parameter": 1.7, "slope_cm-1_per_GPa": 3.3, "kinetic_energy_and_motion": "Sr 100%"}, {"frequency_cm-1": 131, "symmetry": "A2u", "allowed_in": "infrared", "gruneisen_parameter": 2.2, "slope_cm-1_per_GPa": 6.0, "kinetic_energy_and_motion": "P 75%, Sr 22%"}, {"frequency_cm-1": 162, "symmetry": "E2g", "allowed_in": "Raman", "gruneisen_parameter": 1.6, "slope_cm-1_per_GPa": 5.6, "kinetic_energy_and_motion": "P 88%"}, {"frequency_cm-1": 166, "symmetry": "E1u", "allowed_in": "infrared", "gruneisen_parameter": 1.9, "slope_cm-1_per_GPa": 6.7, "kinetic_energy_and_motion": "P 65%, Sr 30%"}, {"frequency_cm-1": 170, "symmetry": "B2u", "allowed_in": "neither Raman nor infrared", "gruneisen_parameter": 1.09, "slope_cm-1_per_GPa": 3.9, "kinetic_energy_and_motion": "Sr 100%"}, {"frequency_cm-1": 181, "symmetry": "B1g", "allowed_in": "neither Raman nor infrared", "gruneisen_parameter": 0.93, "slope_cm-1_per_GPa": 3.6, "kinetic_energy_and_motion": "P 68%, Li 32%"}, {"frequency_cm-1": 281, "symmetry": "A2u", "allowed_in": "infrared", "gruneisen_parameter": -0.08, "slope_cm-1_per_GPa": -0.5, "kinetic_energy_and_motion": "Li 92%"}, {"frequency_cm-1": 299, "symmetry": "B1g", "allowed_in": "neither Raman nor infrared", "gruneisen_parameter": 0.08, "slope_cm-1_per_GPa": 0.5, "kinetic_energy_and_motion": "Li 68%, P 32%"}, {"frequency_cm-1": 407, "symmetry": "E2g", "allowed_in": "Raman", "gruneisen_parameter": 1.35, "slope_cm-1_per_GPa": 11.6, "kinetic_energy_and_motion": "Li 88%; stretches Li–P"}, {"frequency_cm-1": 409, "symmetry": "E1u", "allowed_in": "infrared", "gruneisen_parameter": 1.33, "slope_cm-1_per_GPa": 11.5, "kinetic_energy_and_motion": "Li 89%; stretches Li–P"}], "bulk_modulus_GPa": 47, "percent_change_of_axes_for_1_percent_of_volume": {"a": 0.29, "c": 0.43}}, "ground_state": {"method": "r²SCAN", "program": "dft", "energy_above_hull_meV_per_atom": 0, "magnetic_order": "none"}, "notes_on_the_results": {"notes": ["A separate calculation of its harmonic spectrum, by frozen waves, found no imaginary mode at its own wavevectors."]}, "run_times": {"this_property": ["r²SCAN relaxation in a fixed cell, 5 runs (6 atoms, 405 k-points, 1 step): 5 to 10 s each on 4 vCPUs (AMD EPYC), summing to 40 s.", "r²SCAN DFPT Γ-point phonons with their ground state, 3 runs (6 atoms, 144 k-points): 23 to 29 s each on 4 vCPUs (Intel Xeon), summing to 77 s.", "Together these used 7.8 vCPU-minutes."]}}